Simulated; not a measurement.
{"formula": "Zr", "space_group": "P6_3/mmc", "property": "relaxed structure and ground state", "method": {"name": "revPBE+D3", "program": "dft", "in_general": "The crystal is relaxed with density functional theory in a plane-wave PAW code, using revPBE+D3, with spin. That is revPBE, a GGA functional, with the D3(BJ) correction for dispersion forces. DFT starts from a learned potential's guess (PET-MAD or PET-OMat) where that lies near the starting structure, and from the starting structure too where the guess goes far. A few collinear magnetic orders are tried wherever a moment survives, and the relaxation keeps the starting symmetry unless such an order lowers it. All this is at 0 K, for perfectly ordered crystals, without zero-point energy, spin–orbit coupling or a Hubbard U."}, "values": {"volume_Å3_per_atom": 22.08, "density_g_per_cm3": 6.86, "formation_energy_eV_per_atom": 0.0, "band_gap_eV": 0.0, "magnetic_order": "none"}, "structure": {"cell": {"a": 3.165, "c": 5.09}, "sites": [["Zr", "2c", "1/3", "2/3", 0.25]], "relaxed_in": "revPBE+D3", "starting_structure": "a measured one from the Crystallography Open Database", "before_relaxation": {"space_group": "P6_3/mmc", "cell": {"a": 3.232, "c": 5.147}, "sites": [["Zr", "2c", "1/3", "2/3", 0.25]]}}, "measured": ["Measured at an unlisted temperature: a = 3.232 Å and c = 5.147 Å (Wyckoff, Crystal Structures, volume 1, 1963; COD 9008523). The relaxed volume is 5.2% smaller."], "notes_on_the_results": {"notes": ["Relaxed Zr: space group P6_3/mmc, 2 atoms in the primitive cell, 22.08 Å³ per atom, 6.86 g/cm³", "Neighbours: Zr has 12 Zr (6 at 3.13 and 6 at 3.17 Å) [anticuboctahedron].", "Formation energy: 0.000 eV per atom, from hcp Zr (space group P6_3/mmc).", "Magnetism: no moments. No lower state came from starting with parallel or opposed spins.", "Band gap (revPBE+D3): none, so it is a metal. The density of states at the Fermi level, averaged over about 0.1 eV, is 0.96 per eV per atom."]}, "run_times": {"this_calculation": ["revPBE+D3 single point, 7 runs: from 1 s (2 atoms, 245 k-points, spin-polarised) to 7 s (4 atoms, 882 k-points, spin-polarised, light settings) on 4 vCPUs (AMD EPYC), summing to 24 s.", "revPBE+D3 relaxation, 2 runs (2 atoms): 7 s (2,250 k-points, 6 steps) and 10 s (5,733 k-points, 5 steps) on 4 vCPUs (AMD EPYC).", "revPBE+D3 single point with band energies (2 atoms, 1,176 k-points, bands at 356 k-points): 2 s on 4 vCPUs (AMD EPYC).", "s-dftd3, D3 dispersion energies at several volumes (2 atoms): 1 s on 4 vCPUs (AMD EPYC).", "Together these used 2.9 vCPU-minutes."]}}